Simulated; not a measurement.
{"formula": "Co22B6Sb", "space_group": "Fm-3m", "property": "relaxed structure and formation energy", "method": {"name": "r²SCAN", "program": "dft", "known_error": "On magnetic metals in our tests, it missed measured formation enthalpies by 0.08 eV per atom and volumes by 2% on average. Its competing phases and elements may have used one too. Put on one zero, their energies agreed within 0.13 meV per atom in nine of ten, but about one magnetic run in fifty ended in another state."}, "notes": ["A learned potential took the relaxation's first steps, and DFT finished it. No distortion of lower symmetry was looked for, except any that an order of spins or orbitals brings, so the crystal may be unstable against one.", "The values with spin–orbit coupling rest on a further run, with no atom moved and the spins started along c. All the others leave it out.", "The hull is built from a list of measured and predicted phases of these elements, in the same method. Most of those were relaxed by a learned potential and then loosely by DFT, which in a few left the potential's cell as it was.", "In our tests the cohesive energies of 22 transition metals missed by 0.4 eV per atom on average, and a compound carries its elements' errors in proportion.", "The states at the Fermi level are averaged over about 0.1 eV.", "A label such as Co1 counts that element's sites, in the structure's order.", "Our list of phases has no other structure of this formula, so none was compared.", "r²SCAN puts the magnetic metals Cr, Fe and Co too low in energy beside many of their compounds, so one that has been made can seem unstable, most of all where that element is among its competing phases. In our tests, the formation energies of CoSb, Co₂P, Zr₂Co, HfCo₂, FeGe, FeSi and Cr₃Si lay about 0.1 to 0.2 eV per atom above measured ones, but those of Pt's alloys with Cr or Fe (CrPt₃, FePt, FePt₃ and Fe₃Pt) lay about as far below.", "r²SCAN can give a metal moments that are too large, or that the real one lacks, and can choose the wrong order."], "values": {"formation_energy_eV_per_atom": -0.038, "energy_above_hull_meV_per_atom": 88, "cohesive_energy_eV_per_atom": 4.99, "band_gap_eV": 0.0, "states_at_fermi_level_per_eV_per_atom": 0.53, "unenhanced_sommerfeld_coefficient_mJ_per_K2_per_mol_of_atoms": 1.25, "density_g_per_cm3": 8.58, "volume_Å3_per_atom": 9.9, "magnetic_order": "ferromagnetic", "kind_of_order_is_decided_in_this_method": true, "net_moment_μB_per_formula_unit": 33.23, "formation_energy_with_spin_orbit_eV_per_atom": -0.037, "band_gap_with_spin_orbit_eV": 0.0, "states_at_fermi_level_with_spin_orbit_per_eV_per_atom": 0.52, "dimensions_of_bonding": 3, "is_polar": false, "nearest_neighbours_Å": {"Co–B": 2.07, "Co–Co": 2.26, "Co–Sb": 2.57}, "neighbours": {"Co1": "16 Co (4 at 2.36 and 12 at 2.85 Å)", "Co2": "3 B at 2.07 Å and 10 Co (1 at 2.36, 3 at 2.51 and 6 at 2.56 Å)", "Co3": "2 B at 2.13 Å, 11 Co (1 at 2.26 and 10 at 2.56 to 2.85 Å) and 1 Sb at 2.57 Å", "B": "8 Co (4 at 2.07 and 4 at 2.13 Å) [BCo₈ square antiprism]", "Sb": "12 Co at 2.57 Å"}, "lowest_mixture_of_other_formulas": [{"formula": "Co", "share_of_atoms": 0.54}, {"formula": "CoB", "space_group": "Pnma", "share_of_atoms": 0.414, "formation_energy_eV_per_atom": -0.287, "structure_is_from": "the Materials Project"}, {"formula": "CoSb3", "space_group": "Im-3", "share_of_atoms": 0.046, "formation_energy_eV_per_atom": -0.142, "structure_is_from": "the Materials Project"}], "energy_above_that_mixture_meV_per_atom": 88}, "structure": {"cell": {"a": 10.471}, "sites": [["Co", "8c", 0.25, 0.25, 0.25], ["Co", "32f", 0.3801, 0.3801, 0.3801], ["Co", "48h", 0, 0.1736, 0.1736], ["B", "24e", 0.279, 0, 0], ["Sb", "4a", 0, 0, 0]], "relaxed_in": "r²SCAN", "before_relaxation": {"source": "a calculated one from the Materials Project", "space_group": "Fm-3m", "cell": {"a": 10.533}, "sites": [["Co", "8c", 0.25, 0.25, 0.25], ["Co", "32f", 0.3807, 0.3807, 0.3807], ["Co", "48h", 0, 0.1725, 0.1725], ["B", "24e", 0.2803, 0, 0], ["Sb", "4a", 0, 0, 0]]}}, "notes_on_the_results": {"notes": ["The formation energy is relative to ferromagnetic fcc Co (lower in r²SCAN than its usual form), α-rhombohedral B and rhombohedral Sb.", "The relaxed crystal is itself among the listed phases, one from the Materials Project, and the Materials Project or the COD lists a sample in its space group."]}, "run_times": {"relaxation_and_ground_state": ["The learned potential PET-OMat, first guess at the structure, which DFT may not use (29 atoms): 10 s on 4 vCPUs (Intel Xeon).", "r²SCAN single point, 2 runs (29 atoms): 20 s (6×6×6 k-mesh, light settings) and 21 s (3×3×3 k-mesh, spin-polarised) on 4 vCPUs (AMD EPYC).", "r²SCAN single point, 8 runs (spin-polarised): from 15 s to 2.2 min (both of those: 29 atoms, 6×6×6 k-mesh, light settings) on 16 vCPUs (AMD EPYC), summing to 6.3 min.", "r²SCAN relaxation, 2 runs (29 atoms, 5×5×5 k-mesh, spin-polarised): 24 s (6 steps) and 32 s (4 steps) on 16 vCPUs (AMD EPYC).", "r²SCAN single point, 2 runs (29 atoms, 6×6×6 k-mesh, spin-polarised, light settings): 4.0 to 10 min each on 16 vCPUs (AMD EPYC).", "r²SCAN single point, 2 runs (29 atoms, 6×6×6 k-mesh, spin-polarised, light settings): 5.0 to 24 min each on 32 vCPUs (AMD EPYC).", "r²SCAN single point, with its SCF unconverged, 2 runs (29 atoms, 6×6×6 k-mesh, spin-polarised, light settings): 5.6 to 21 min each on 16 vCPUs (AMD EPYC).", "r²SCAN relaxation (29 atoms, 5×5×5 k-mesh, spin-polarised, 8 steps): 8.4 min on 16 vCPUs (AMD EPYC).", "r²SCAN single point with band energies (29 atoms, 7×7×7 k-mesh, bands at 47 k-points, spin-polarised): 35 s on 16 vCPUs (AMD EPYC).", "r²SCAN single point with density of states (29 atoms, 4×4×4 k-mesh, 8×8×8 k-mesh for the density of states, spin-polarised): 20 s on 16 vCPUs (AMD EPYC).", "r²SCAN+SOC single point with density of states (29 atoms, 4×4×4 k-mesh, 8×8×8 k-mesh for the density of states): 19 min on 16 vCPUs (AMD EPYC).", "Together these used 36 vCPU-hours."]}}